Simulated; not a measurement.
{"formula": "InGaP2", "space_group": "I-42d", "property": "point defect", "of": {"defect": "Mg on Ga's site"}, "method": {"name": "r²SCAN supercell at one k-point, searched from several starting structures in PBEsol, corrected for its size, and set against HSE06's band edges", "program": "VASP 6.6.1, with our DFT code for the band edges and the permittivity, and pydefect 0.10.1 for the correction", "known_error": "Twenty-four acceptors' levels were 0.26 eV from measured ones on average, and mostly too deep; formation energies were 0.5 eV off for Schottky and Frenkel pairs, nearly all in halides, and a like calculation of neutral oxygen vacancies was 0.8 eV off."}, "notes": ["Charges from +1 to −1 were calculated, in a supercell of 48 atoms whose images lie 10.6 Å apart. There, at one mean-value k-point, away from Γ, VASP relaxed seven defect structures with PBEsol, and then, with r²SCAN, the best at each charge that the defect held. A relaxation stops, often at its first step in the second functional, once it is predicted to gain under 4 meV more in the first or 8 meV in the second, and that gain is counted. One that runs out of steps may have up to 50 meV left. The size correction (after Kumagai and Oba) uses a static permittivity of 12.1 to 12.2 by axis.", "Only the nearest neighbours are listed, so longer bonds may be left out.", "The remaining notes are on the crystal's structure and ground state.", "The gap in r²SCAN is typically 20 to 30% too narrow, by our tests."], "caution": "The crystal's structure or ground state is in some doubt; see the notes after the results.", "values": {"host_band_gap_eV": 1.97, "stable_charges": [0, -1], "transition_levels": [{"charges": "0/-1", "above_valence_band_eV": 0.04, "below_conduction_band_eV": 1.93, "kind": "shallow acceptor"}], "formation_energy_with_fermi_level_at_valence_band_top_eV": {"+1": 2.09, "0": 1.33, "-1": 1.37}, "formation_energy_with_fermi_level_in_mid_gap_eV": 0.38, "growth_for_these_energies": {"favours_the_defect": "most", "chemical_potentials_from_elements_at_0_K_eV": {"Mg": -1.25, "Ga": -0.86}, "in_equilibrium_with": ["the phases into which the crystal would decompose, in its place", "solid InP from the Materials Project", "solid Mg₃P₂ from the Materials Project", "solid MgP₄ from the Materials Project"]}}, "structure": {"cell": {"a": 5.69, "c": 11.279}, "sites": [["In", "4a", 0, 0, 0], ["Ga", "4b", 0, 0, 0.5], ["P", "8d", 0.2771, 0.25, 0.125]], "relaxed_in": "r²SCAN", "starting_structure": "a calculated one from the Alexandria database"}, "ground_state": {"method": "r²SCAN", "program": "our DFT code", "energy_above_hull_meV_per_atom": 12, "magnetic_order": "none"}, "notes_on_the_results": {"notes": ["Aligned by the mean electrostatic potential, HSE06's valence-band top lies 0.25 eV below r²SCAN's, and its conduction-band bottom 0.13 eV above r²SCAN's, whose gap is 1.59 eV with the supercell's settings. Unless it is said below, a deep level stays put while those edges move, so its depth changes by that edge's shift.", "The level (0/−1) is shallow: no deeper state of its hole was found by a search that began in PBEsol, and a hydrogen-like model with a calculated band mass of 0.44 free-electron masses binds it by roughly 0.04 eV. No positive state was found to be stable in the gap (though the crossing (+1/−1) lies only 0.36 eV inside the valence band).", "At a charge of −1, it has 4 P at 2.46 Å, where Ga had 4 P at 2.37 Å.", "At a charge of +1 it or the atoms near it can rearrange, but the best such structure that was found misses being stable by 0.76 eV where it comes nearest: it has 4 P at 2.39 to 2.55 Å, where Ga had 4 P at 2.37 Å, and lies 0.5 Å off the site, and 2 P atoms have moved 0.8 to 0.9 Å off their sites.", "These energies put the crystal 12 meV per atom above its competing phases of other formulas, which is within the functional's error, so it is taken as level with them, which narrows the chemical potentials' range or fixes them.", "With the Fermi level less than 0.60 eV below the conduction-band bottom its energy is below zero, so it would form until it had pushed the Fermi level back.", "The remaining notes are on the crystal's structure and ground state.", "Learned potentials relaxed some other structures of this formula and put them higher, and DFT didn't calculate them, so one may still be lower."]}, "run_times": {"this_property": ["Our DFT code, r²SCAN single point (8 atoms, 75 k-points): 7 s on 4 vCPUs (AMD EPYC).", "Our DFT code, HSE06 single point with band energies (8 atoms, 75 k-points, bands at 3 k-points): 41 s on 16 vCPUs (Intel Xeon).", "Our DFT code, r²SCAN single point with band energies (8 atoms, 5×5×5 k-mesh, bands at 4 k-points): 5 s on 4 vCPUs (AMD EPYC).", "Our DFT code, r²SCAN DFPT Γ-point phonons, permittivity and Born charges with their ground state (8 atoms, 75 k-points, 8×8×8 k-mesh for the density and further k-points of its own for the field's response): 34 s on 16 vCPUs (AMD EPYC).", "pydefect, finite-size charge corrections, 6 runs: 2 s each on 4 vCPUs (Intel Xeon), summing to 12 s.", "Its runs, timed or not, include those on the perfect crystal, and any on an element, but not those behind its hull of competing phases."]}}